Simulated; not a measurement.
{"material": "amorphous SiO₂/largely crystalline HfO₂ with an oxide layer of 50% Dy and 50% Zr, at 10.9×10¹⁴ cations/cm²", "family": "thinner and thicker dipole layers between amorphous silica and largely crystalline hafnia", "design": {"dopant": "Dy", "codopant": "Zr", "share": 50, "cations": 12}, "added_cations_1e14_per_cm2": {"Dy": 5.44, "Zr": 5.44}, "method": "Learned potentials made this structure. NEP89 quenched the two films, and PET-MAD relaxed them, and then, with every mass set to 25 u, melted the middle of the stack at 5000 K, held it at 3200 K for 4.5 ps, cooled it to 1400 K in 9 ps and then to 100 K, and relaxed it. r²SCAN in our DFT code at 500 eV (PAW, Γ point, dipole correction) then relaxed it for up to 12 steps, towards 0.12 eV/Å. Atoms tagged 0 stayed where the potentials put them, and those tagged 2 moved as one body. The undoped stacks' and crystalline oxides' values were calculated beforehand in our DFT code, with the same PAW files. A threshold shift is the vacuum step of a blank, which is the same stack with a layer of HfO₂, less this stack's. The learned potential is poor for open 4f shells, so it melted Y in place of Dy, and only the DFT relaxation tells the two apart. There Dy is trivalent, with its 4f electrons held in the core, so their levels are left out of the gap. The blank's layer has as many cations as this one. What HSE06 adds to the blank is taken from a blank with eight. No cell was tested for whether bonds still join the silica to the hafnia.", "check_against_measurements": "At this dose the method failed its check. With La, Al and Y, mean shifts from the blank were 0.37 V off, where predicting no shift gives 0.29, though the three came out in the measured order. From the stack with no layer, which wasn't the check's zero, they were 0.20 V off. The measured values were interpolated or scaled from other doses, and the other elements and quantities are unchecked at this one. Measured with Dy alone, in other stacks: about −0.25 V from a 1 nm cap, of which an unknown share reached the interface (Van Elshocht et al., Journal of Vacuum Science and Technology B 27, 209, 2009). No measured shift was compared for Zr.", "limits": "There is no silicon channel, gate metal or fixed charge, and the layer was put at the interface by hand. The potentials have no explicit long-range electrostatics. PET-MAD's energies favour large dipoles more than r²SCAN's do, so it probably exaggerates differences between layers. The slab's free faces can set its gap. The melt's height is fixed by an assumed volume for each oxide, which the added thickness mostly repeats.", "note": "This is one small glass. Its step scatters from glass to glass by 0.6 to 1.2 V, depending on the layer, so only the mean of many is a prediction. A state's shares are as our DFT code divides it among the atoms, and another division would give other shares.", "caution": "Some of these results are doubtful; see the notes after them.", "zero_of_the_shifts": "The blank only adds HfO₂ to HfO₂, which should shift nothing, yet its vacuum step lies 0.41 ± 0.05 V from that of the stack with no layer, for an unknown cause. So the zero of these shifts is unsure by about that much, and those from the blank were mostly more negative than the measured ones. This layer's mean shift is negative from the blank and positive from the stack with no layer, so the calculation doesn't show which way it moves a threshold.", "threshold_shift_of_all_cells_V": {"mean": -0.297, "standard_error": 0.068, "cells": 128, "mean_from_the_stack_with_no_layer": 0.113}, "r2SCAN": {"vacuum_step_hafnia_less_silica_eV": -1.387, "slab_gap_eV": 4.185, "highest_filled_state_shares": {"O": 0.95, "Si": 0.0, "Hf": 0.05, "Dy": 0.0, "Zr": 0.0}, "lowest_empty_state_shares": {"O": 0.39, "Si": 0.0, "Hf": 0.25, "Dy": 0.01, "Zr": 0.35}, "threshold_shift_V": -0.368, "largest_force_left_eV_per_angstrom": 0.058, "dopants": {"Dy": {"effective_coordination_number": 5.69, "oxygen_bond_angstrom": 2.293, "share_of_its_oxygens_on_Si": 0.3, "share_of_its_oxygens_on_Hf": 0.6}, "Zr": {"effective_coordination_number": 5.34, "oxygen_bond_angstrom": 2.084, "share_of_its_oxygens_on_Si": 0.26, "share_of_its_oxygens_on_Hf": 0.63}}, "Si_O_Si_bridges": 42, "oxygens_on_one_Si": 12, "O_O_bonds": 0}, "structure_from_the_learned_potentials": {"cell_angstrom": [10.5, 10.5, 31.0], "elements": "O Si O Si O O O O O O Si O Si O O O O Si O Si O O O Si O O Si O O O O Si Si Si O O Si O Si O O O O O O O Si Si Si O Si O Si Si O Si O O O O Si O Si Si O O O O O O Si O O Hf O O Hf Hf Hf Hf O Hf O O Hf O Hf Hf Hf Hf O Hf O O O Hf O O Hf Hf O O O O O O O O O O O Hf Hf O O O O O Hf O Hf Hf O Hf Hf O O O Hf O O O O O O O Hf O O O O O O O Dy Dy O O O Dy Zr Zr O O Dy O O O O O O Dy O O O Zr O O Zr O O Dy O Zr O O Zr", "tags": "011100111010010010100100011001100000111000110001110100000111101111111011211212222112122221111221122112222122121211212221211211122221121111121211111111111111111111111111111111111", "positions_angstrom": [[3.092, 1.121, 7.854], [10.122, 8.836, 11.838], [5.308, 5.552, 10.103], [7.23, 8.243, 11.306], [2.183, 6.984, 6.062], [3.866, 6.94, 8.103], [1.595, 2.226, 9.826], [10.438, 7.799, 10.601], [4.503, 0.126, 10.864], [9.058, 6.115, 8.772], [2.964, 10.138, 11.115], [5.565, 9.463, 7.695], [1.804, 0.98, 8.819], [0.285, 5.173, 10.391], [3.583, 2.873, 6.04], [0.832, 9.074, 6.701], [10.066, 1.648, 13.327], [8.568, 6.41, 7.261], [2.133, 10.155, 9.725], [7.041, 9.083, 8.257], [3.903, 4.361, 8.337], [0.335, 8.737, 13.304], [1.005, 6.893, 8.374], [4.42, 4.039, 6.822], [9.868, 6.897, 6.372], [10.186, 10.373, 11.299], [5.115, 1.625, 11.213], [9.535, 0.22, 5.693], [8.294, 2.97, 8.322], [2.358, 0.925, 12.026], [2.762, 8.651, 11.812], [8.001, 0.454, 6.226], [0.483, 0.132, 6.428], [3.167, 1.306, 6.249], [6.786, 10.088, 5.488], [8.024, 4.979, 6.639], [0.57, 4.922, 11.972], [1.343, 7.064, 15.308], [6.589, 5.328, 11.071], [7.524, 7.674, 7.503], [7.779, 2.079, 6.047], [0.487, 0.898, 7.874], [7.116, 9.004, 9.867], [7.439, 6.687, 10.987], [7.997, 10.326, 7.755], [5.934, 3.531, 7.029], [3.774, 6.914, 6.459], [7.818, 2.759, 9.898], [2.335, 2.421, 11.25], [9.737, 0.601, 15.865], [7.532, 3.424, 6.971], [3.82, 6.695, 13.106], [3.947, 5.738, 9.21], [5.308, 9.598, 6.098], [4.627, 8.132, 5.747], [0.841, 7.464, 6.85], [4.285, 0.281, 5.681], [6.42, 1.926, 10.275], [8.553, 8.6, 12.186], [7.912, 0.724, 12.615], [9.344, 1.116, 11.947], [4.343, 5.45, 5.995], [10.432, 6.519, 9.561], [2.803, 6.933, 11.887], [7.557, 4.238, 10.42], [9.701, 4.843, 12.83], [1.554, 3.569, 12.094], [2.962, 6.264, 10.409], [9.071, 2.127, 10.707], [1.712, 0.873, 5.616], [0.721, 5.631, 15.771], [6.003, 8.482, 12.304], [3.754, 3.113, 23.506], [3.941, 7.193, 17.495], [5.625, 3.576, 18.205], [8.955, 8.36, 25.46], [5.934, 1.648, 19.006], [10.252, 3.109, 25.088], [2.34, 8.361, 23.987], [5.004, 3.109, 25.09], [6.475, 10.109, 23.698], [7.174, 3.312, 16.611], [2.505, 1.327, 21.847], [9.004, 6.608, 23.502], [6.434, 8.126, 19.996], [8.954, 1.362, 25.46], [10.251, 6.608, 25.088], [10.253, 10.108, 25.089], [7.589, 1.359, 23.984], [3.43, 3.304, 17.506], [10.173, 8.683, 21.239], [2.15, 3.199, 21.137], [3.113, 3.344, 19.483], [9.004, 10.108, 23.503], [3.706, 8.362, 25.463], [6.071, 8.354, 14.272], [7.624, 9.71, 19.6], [3.705, 4.866, 25.464], [2.339, 4.862, 23.988], [3.705, 6.707, 21.292], [5.631, 7.796, 18.243], [0.896, 4.859, 25.51], [3.705, 1.362, 25.463], [8.955, 4.861, 25.461], [1.226, 6.611, 23.699], [7.189, 2.929, 20.14], [9.005, 3.109, 23.502], [6.148, 8.358, 25.508], [5.284, 0.701, 20.594], [6.477, 3.109, 23.699], [0.248, 3.456, 20.886], [5.003, 10.108, 25.089], [8.741, 10.122, 21.306], [7.705, 8.226, 21.808], [6.147, 1.359, 25.511], [7.818, 1.281, 22.004], [1.226, 3.109, 23.701], [1.226, 10.111, 23.7], [7.59, 4.859, 23.985], [8.173, 4.86, 21.505], [2.338, 1.36, 23.988], [2.466, 0.204, 17.59], [10.452, 6.575, 19.762], [7.589, 8.36, 23.985], [3.765, 10.216, 21.324], [2.596, 5.03, 21.844], [2.938, 10.048, 19.529], [3.754, 10.11, 23.504], [5.002, 6.608, 25.088], [6.475, 6.609, 23.698], [3.755, 6.612, 23.504], [7.916, 6.697, 19.64], [4.316, 1.33, 17.728], [0.897, 8.36, 25.512], [8.066, 4.708, 17.933], [4.94, 8.465, 21.25], [8.922, 2.813, 21.271], [3.03, 7.012, 19.4], [1.311, 4.302, 15.107], [0.897, 1.358, 25.512], [9.552, 1.052, 20.19], [6.147, 4.858, 25.51], [2.477, 8.353, 21.786], [7.503, 1.529, 17.779], [0.89, 2.112, 15.124], [2.611, 8.736, 14.631], [1.778, 2.146, 17.257], [0.714, 9.98, 18.249], [9.214, 8.151, 17.243], [9.144, 10.442, 17.951], [9.444, 6.312, 17.963], [4.589, 1.281, 14.641], [1.428, 6.235, 12.439], [6.386, 4.654, 15.384], [9.39, 8.094, 14.956], [2.459, 0.454, 15.322], [3.84, 3.022, 15.385], [6.401, 1.684, 15.403], [6.432, 4.918, 12.653], [5.468, 5.985, 20.514], [4.613, 9.763, 14.391], [4.336, 5.183, 14.727], [0.719, 5.582, 17.41], [5.23, 1.736, 12.834], [9.559, 5.869, 15.563], [6.851, 4.828, 19.669], [4.744, 7.278, 15.496], [2.924, 8.809, 16.914], [8.22, 1.02, 14.568], [3.663, 5.261, 16.925], [3.907, 2.728, 10.929], [1.324, 8.456, 19.781], [7.577, 9.544, 14.95], [8.046, 5.003, 14.022], [7.604, 6.945, 14.29], [8.579, 3.167, 15.166], [9.199, 6.815, 21.323]]}, "structure_after_r2SCAN": {"cell_angstrom": [10.5, 10.5, 31.0], "elements": "O Si O Si O O O O O O Si O Si O O O O Si O Si O O O Si O O Si O O O O Si Si Si O O Si O Si O O O O O O O Si Si Si O Si O Si Si O Si O O O O Si O Si Si O O O O O O Si O O Hf O O Hf Hf Hf Hf O Hf O O Hf O Hf Hf Hf Hf O Hf O O O Hf O O Hf Hf O O O O O O O O O O O Hf Hf O O O O O Hf O Hf Hf O Hf Hf O O O Hf O O O O O O O Hf O O O O O O O Dy Dy O O O Dy Zr Zr O O Dy O O O O O O Dy O O O Zr O O Zr O O Dy O Zr O O Zr", "tags": "011100111010010010100100011001100000111000110001110100000111101111111011211212222112122221111221122112222122121211212221211211122221121111121211111111111111111111111111111111111", "positions_angstrom": [[3.092, 1.121, 7.854], [10.176, 8.851, 11.715], [5.305, 5.646, 10.089], [7.294, 8.212, 11.288], [2.183, 6.984, 6.062], [3.866, 6.94, 8.103], [1.599, 2.224, 9.816], [10.47, 7.752, 10.553], [4.508, 0.081, 10.734], [9.058, 6.115, 8.772], [2.981, 10.11, 11.03], [5.565, 9.463, 7.695], [1.804, 0.98, 8.819], [0.324, 5.109, 10.315], [3.583, 2.873, 6.04], [0.832, 9.074, 6.701], [10.11, 1.61, 13.109], [8.568, 6.41, 7.261], [2.109, 10.125, 9.674], [7.041, 9.083, 8.257], [3.903, 4.361, 8.337], [0.443, 8.84, 13.147], [1.005, 6.893, 8.374], [4.42, 4.039, 6.822], [9.868, 6.897, 6.372], [10.173, 10.344, 11.077], [5.138, 1.562, 11.112], [9.535, 0.22, 5.693], [8.294, 2.97, 8.322], [2.403, 0.896, 11.962], [2.779, 8.623, 11.713], [8.001, 0.454, 6.226], [0.483, 0.132, 6.428], [3.167, 1.306, 6.249], [6.786, 10.088, 5.488], [8.024, 4.979, 6.639], [0.602, 4.878, 11.899], [1.281, 7.106, 15.069], [6.552, 5.34, 11.061], [7.524, 7.674, 7.503], [7.779, 2.079, 6.047], [0.487, 0.898, 7.874], [7.168, 8.971, 9.856], [7.491, 6.642, 11.015], [7.997, 10.326, 7.755], [5.934, 3.531, 7.029], [3.774, 6.914, 6.459], [7.791, 2.742, 9.86], [2.384, 2.402, 11.211], [9.817, 0.65, 15.625], [7.532, 3.424, 6.971], [3.808, 6.67, 12.959], [3.947, 5.738, 9.21], [5.308, 9.598, 6.098], [4.627, 8.132, 5.747], [0.841, 7.464, 6.85], [4.285, 0.281, 5.681], [6.428, 1.848, 10.156], [8.635, 8.568, 12.155], [7.942, 0.658, 12.436], [9.364, 1.079, 11.769], [4.343, 5.45, 5.995], [10.446, 6.473, 9.533], [2.764, 6.906, 11.792], [7.452, 4.184, 10.438], [9.706, 4.785, 12.694], [1.625, 3.558, 12.061], [2.894, 6.189, 10.349], [9.088, 2.155, 10.608], [1.712, 0.873, 5.616], [0.764, 5.635, 15.529], [6.055, 8.483, 12.254], [3.755, 3.065, 23.105], [3.951, 7.16, 17.162], [5.646, 3.535, 17.87], [8.955, 8.312, 25.059], [5.934, 1.585, 18.674], [10.252, 3.061, 24.687], [2.341, 8.313, 23.586], [5.004, 3.061, 24.689], [6.476, 10.061, 23.297], [7.274, 3.267, 16.4], [2.488, 1.268, 21.459], [9.004, 6.56, 23.102], [6.43, 8.082, 19.652], [8.955, 1.314, 25.059], [10.252, 6.56, 24.687], [10.253, 10.06, 24.688], [7.589, 1.311, 23.584], [3.469, 3.299, 17.171], [10.151, 8.652, 20.786], [2.156, 3.143, 20.764], [3.199, 3.238, 19.159], [9.004, 10.06, 23.102], [3.706, 8.314, 25.063], [6.153, 8.386, 14.217], [7.559, 9.694, 19.232], [3.706, 4.818, 25.063], [2.34, 4.814, 23.588], [3.687, 6.664, 20.907], [5.64, 7.768, 17.904], [0.896, 4.811, 25.11], [3.706, 1.314, 25.062], [8.956, 4.813, 25.06], [1.227, 6.563, 23.298], [7.141, 2.876, 19.817], [9.006, 3.061, 23.101], [6.149, 8.31, 25.107], [5.273, 0.657, 20.259], [6.477, 3.061, 23.298], [0.254, 3.364, 20.479], [5.003, 10.06, 24.688], [8.726, 10.081, 20.907], [7.701, 8.198, 21.434], [6.148, 1.311, 25.11], [7.829, 1.238, 21.612], [1.226, 3.061, 23.3], [1.227, 10.063, 23.299], [7.59, 4.811, 23.584], [8.164, 4.81, 21.146], [2.339, 1.312, 23.588], [2.467, 0.192, 17.25], [10.487, 6.473, 19.47], [7.589, 8.312, 23.584], [3.752, 10.161, 20.943], [2.587, 4.98, 21.456], [2.962, 9.99, 19.148], [3.755, 10.062, 23.104], [5.003, 6.56, 24.688], [6.476, 6.561, 23.297], [3.755, 6.564, 23.103], [7.923, 6.66, 19.289], [4.37, 1.286, 17.292], [0.898, 8.312, 25.111], [8.169, 4.598, 17.726], [4.921, 8.416, 20.884], [8.917, 2.767, 20.878], [3.017, 6.959, 19.033], [1.311, 4.32, 14.83], [0.898, 1.31, 25.111], [9.52, 0.997, 19.771], [6.148, 4.81, 25.109], [2.448, 8.305, 21.389], [7.532, 1.481, 17.502], [0.939, 2.135, 14.846], [2.604, 8.746, 14.35], [1.81, 2.154, 16.96], [0.732, 9.982, 17.907], [9.302, 8.107, 17.017], [9.153, 10.388, 17.626], [9.484, 6.236, 17.68], [4.616, 1.241, 14.534], [1.387, 6.236, 12.362], [6.498, 4.675, 15.258], [9.482, 8.09, 14.753], [2.47, 0.441, 15.053], [3.82, 3.032, 15.057], [6.459, 1.714, 15.17], [6.313, 4.952, 12.634], [5.457, 5.952, 20.171], [4.653, 9.733, 14.288], [4.517, 5.133, 14.414], [0.803, 5.569, 17.161], [5.287, 1.642, 12.715], [9.581, 5.842, 15.377], [6.835, 4.782, 19.352], [4.849, 7.214, 15.265], [2.925, 8.77, 16.597], [8.271, 1.026, 14.373], [3.698, 5.232, 16.6], [3.948, 2.7, 10.864], [1.323, 8.403, 19.36], [7.673, 9.568, 14.889], [8.091, 5.017, 13.901], [7.67, 6.966, 14.154], [8.665, 3.16, 14.946], [9.206, 6.776, 20.957]]}, "notes_on_the_results": {"known_limit": "Where our DFT code holds a lanthanide's 4f shell in the core, it uses pslibrary's PAW files with an added f projector. That projector was set by agreement with VASP, so a repeat in VASP isn't wholly independent. "}, "run_times": ["melt and quench of 2 cells with the learned potential PET-MAD, 64 runs (177 atoms): 2,281 to 5,021 s each on 4 vCPUs (AMD EPYC, Intel Xeon).", "r²SCAN relaxation in our DFT code, 128 runs (177 atoms): 111 to 1,542 s each on 16 vCPUs (AMD EPYC, Intel Xeon).", "HSE06 single point in our DFT code, 4 runs (177 atoms): 526 to 774 s each on 16 vCPUs (AMD EPYC)."]}